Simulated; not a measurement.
{"formula": "Ba7Tl3O2", "space_group": "Cmmm", "property": "Bader charges", "method": {"name": "r²SCAN, with Bader's analysis of the density", "program": "our DFT code", "known_error": "In our tests on over 100 crystals, our DFT code's and VASP's mean charges of an element differed by 0.01 e in the median, and by about 0.3 e at most, in perchlorates, where our DFT code's match a calculation with all the electrons."}, "notes": ["Sites are numbered by element in the order of the structure's list, and are given only where an element's atoms differ by 0.05 e or more.", "A Bader charge is not an oxidation state: in a salt it's usually smaller, and in an alloy it also counts how the atoms share the space.", "Our own script averages the atoms' charges, and gives any maximum of the density on a bond between two like atoms of a non-metal or metalloid to those atoms.", "Electrons between the atoms, as in an electride, count as an atom's unless the density has a maximum there.", "The values leave out spin–orbit coupling."], "caution": "The crystal's structure or ground state is in some doubt; see the notes after the results.", "structure": {"cell": {"a": 5.451, "b": 26.511, "c": 5.533}, "sites": [["Ba", "2a", 0, 0, 0], ["Ba", "4i", 0, 0.2052, 0], ["Ba", "4i", 0, 0.401, 0], ["Ba", "4j", 0, 0.1062, 0.5], ["Tl", "2c", 0.5, 0, 0.5], ["Tl", "4j", 0, 0.2953, 0.5], ["O", "4i", 0, 0.1041, 0]], "relaxed_in": "r²SCAN", "starting_structure": "a calculated one from the Alexandria database"}, "values": {"mean_charges_e": {"Ba": 1.13, "Tl": -1.64, "O": -1.49}, "charges_of_unlike_sites_e": {"Ba1": 1.13, "Ba2": 1.09, "Ba3": 1.14, "Ba4": 1.16, "Tl1": -2.03, "Tl2": -1.44}, "mean_basin_volumes_Å3": {"Ba": 30.2, "Tl": 51.7, "O": 16.6}}, "ground_state": {"method": "r²SCAN", "program": "our DFT code", "energy_above_hull_meV_per_atom": 11, "magnetic_order": "ferromagnetic"}, "notes_on_the_results": {"notes": ["The remaining notes are on the crystal's structure and ground state.", "DFT often gives a metal weak moments that the real one lacks, so this one's may not be real.", "The moments vanish in a run with spin–orbit coupling, so the magnetic order that is given may exist only without it."]}, "run_times": {"this_property": ["Our DFT code, r²SCAN single point with Bader charges (12 atoms, 270 k-points, spin-polarised): 65 s on 16 vCPUs (Intel Xeon)."]}}